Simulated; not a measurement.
{"reaction": "SiF3(OPh) → SiF3 + OPh", "what": "Loss of OPh from trifluoro(phenoxy)silane as a radical, in the gas", "ligands": {"OPh": "phenoxo"}, "about": "Each species is calculated as one uncharged molecule in vacuum, in its lowest form found, whatever its form in a real solid, liquid or vapour. Molecules are chosen to fill series, and some have never been made.", "series": ["Loss of X from SiF3X as a radical, in the gas", "Loss of OPh from Si(OPh)Z3 as a radical, in the gas"], "method": {"program": "The DFT code, in Gaussian basis sets, with all electrons and scalar relativity (X2C).", "structures": "Shapes, conformers and spins were searched with the learned potential OrbMol-v2. The lowest few of each spin were then relaxed in PBE0-D3(BJ), which also gave the harmonic vibrations. That used x2c-TZVPPall on C and H, and the energies' basis on other atoms.", "energies": "Single points on those structures, each with a search for lower electronic states, in x2c-TZVPPall (quadruple zeta from K on) with added diffuse functions, and with no counterpoise correction. Open shells are unrestricted, and so is a singlet where that lowers it. Each species has the spin that is lowest in ωB97M-V, which is the main method. ωB97M(2) is a double hybrid.", "CCSD(T)": "On restricted Hartree–Fock orbitals, in x2c-TZVPPall, plus MP2's change on going to x2c-QZVPPall with added diffuse functions. Hf to Hg instead have cc-pwCVTZ-PP and cc-pwCVQZ-PP, with core potentials. The valence is correlated, with any shells just under it, and the rest is frozen. It isn't extrapolated to a complete basis.", "thermal_terms": "An ideal gas at 1 bar, of rigid rotors with PBE0-D3(BJ)'s unscaled harmonic vibrations. The entropy of modes under about 100 cm⁻¹ is damped by Grimme's formula. Only one conformer counts, so entropies and free energies of floppy molecules are rough. All the methods share these terms, and the spin–orbit shift.", "charges_and_bond_orders": "Intrinsic charges and spin populations come from the DFT code's own form of intrinsic atomic orbitals, and bond orders are Wiberg–Mayer indices in similar orbitals.", "spin_orbit_coupling": "Only degenerate radicals' first-order lowering is counted, from their PBE0 orbitals, or for a free atom from the DFT code's built-in PBE atom."}, "check_against_measurements": "This reaction counts as unchecked, as the check had too few cases like it. On 36 measured main-group bond enthalpies (nearly all to H, halogens or alkyls, and none of them to Ga or In), ωB97M-V is off by a mean of 10 kJ/mol (3.1%), and passes the marks that were set beforehand.", "check_of_the_search": "Of 139 random reactions that were searched again, with 2.5 times the effort and other random starts, 0 of 263 species and 2 of 32 saddles came out over 4 kJ/mol lower. The largest fall in a barrier was 41 kJ/mol (13%). The reaction enthalpies moved by a mean of 0.1 kJ/mol (0.04%). That leaves out 1 whose repeat hadn't ended.", "products_less_reactants": {"enthalpy_at_298_K_kJ_per_mol": {"ωB97M-V": 449.0, "PBE0-D3(BJ)": 422.5, "r²SCAN-D4": 415.6, "ωB97M(2)": 445.8, "CCSD(T)": 449.8}, "agreement": "The 5 values agree on its sign. They span 34 kJ/mol, or 8% of ωB97M-V's.", "its_parts_kJ_per_mol": {"ωB97M-V electronic energy": 461.3, "spin–orbit shift": 0.0, "PBE0-D3(BJ) zero-point energy": -13.5, "heating to 298 K": 1.1}, "PBE0-D3(BJ)_entropy_at_298_K_J_per_mol_K": 178, "ωB97M-V_Gibbs_energy_at_1_bar_kJ_per_mol": {"298 K": 396, "500 K": 357, "700 K": 319}, "D3(BJ)_dispersion's_part_of_PBE0's_value_kJ_per_mol": 9.3}, "the_broken_bond_in_PBE0-D3(BJ)": {"ligand": "OPh", "distances_Å": {"Si–O": 1.603}, "bond_order": 0.8, "relaxed_force_constant_N_per_m": 538, "ligand's_intrinsic_charge_e": -0.44, "ligand's_Bader_charge_e": -0.8, "electronic_energy_to_part_the_unrelaxed_fragments_kJ_per_mol": 469, "their_relaxation_afterwards_kJ_per_mol": {"the rest": -1, "the ligand": -34}}, "ceilings_on_the_rate": {"method": "A rough ceiling, as no path was searched: the equilibrium constant, times the rate at which the two products would rejoin if every collision of hard spheres 5 Å across did so, and at most kT/h. A barrier to rejoining, a change of spin or the need to line up makes the real rate lower, perhaps by powers of ten. It's the forward rate alone, in the high-pressure limit, so a small molecule at a reactor's pressure can be far slower, and a surface far faster. The rates aren't checked against measurements, and an error of 10 kJ/mol changes one 8-fold at 300 °C. The methods share their entropies, whose error can be tenfold too, and isn't in the spread.", "200 °C": {"log10_of_the_rate_per_s": {"ωB97M-V": -30.3, "PBE0-D3(BJ)": -27.3, "r²SCAN-D4": -26.6, "ωB97M(2)": -29.9, "CCSD(T)": -30.4}, "spread_across_methods_in_powers_of_ten": 3.8, "in_ωB97M-V": {"set_by": "the products' parting", "ΔH_kJ_per_mol": 448, "log10_of_the_prefactor_of_exp(−ΔH/RT)_per_s": 19.2}}, "300 °C": {"log10_of_the_rate_per_s": {"ωB97M-V": -21.6, "PBE0-D3(BJ)": -19.2, "r²SCAN-D4": -18.5, "ωB97M(2)": -21.3, "CCSD(T)": -21.7}, "spread_across_methods_in_powers_of_ten": 3.1, "in_ωB97M-V": {"set_by": "the products' parting", "ΔH_kJ_per_mol": 447, "log10_of_the_prefactor_of_exp(−ΔH/RT)_per_s": 19.1}}, "400 °C": {"log10_of_the_rate_per_s": {"ωB97M-V": -15.5, "PBE0-D3(BJ)": -13.4, "r²SCAN-D4": -12.9, "ωB97M(2)": -15.2, "CCSD(T)": -15.6}, "spread_across_methods_in_powers_of_ten": 2.7, "in_ωB97M-V": {"set_by": "the products' parting", "ΔH_kJ_per_mol": 446, "log10_of_the_prefactor_of_exp(−ΔH/RT)_per_s": 19.1}}}, "species": [{"species": "SiF3(OPh)", "name": "trifluoro(phenoxy)silane", "formula": "C6H5F3OSi", "spin": "singlet", "starts_relaxed": {"by the learned potential": 24, "by DFT, until clearly higher": 2}, "in_PBE0-D3(BJ)": {"bonds_to_the_centre": [{"ligand": "F", "count": 3, "distances_Å": {"Si–F": 1.57}, "bond_order": 0.69, "relaxed_force_constant_N_per_m": 596, "ligand's_intrinsic_charge_e": -0.55}, {"ligand": "OPh", "count": 1, "distances_Å": {"Si–O": 1.603}, "bond_order": 0.8, "relaxed_force_constant_N_per_m": 538, "ligand's_intrinsic_charge_e": -0.44}], "angles_degrees": {"F–Si–F": [107, 109], "F–Si–O": [107, 112]}, "centre's_charge_e": {"intrinsic": 2.08, "Bader": 3.33}, "dipole_moment_D": 2.08, "highest_filled_level_eV": -7.23, "orbital_gap_eV": 6.56, "zero_point_energy_kJ_per_mol": 276.9, "entropy_at_298_K_J_per_mol_K": 414, "strongest_harmonic_infrared_bands_[cm⁻¹,km/mol]": [[993, 201], [1012, 185], [1040, 246], [1308, 396], [1542, 143]], "atoms_Å": "Si 0.000 0.000 0.000; F 0.598 -1.056 -0.995; F -1.513 0.210 -0.338; F 0.764 1.350 -0.239; C 0.876 -1.211 3.616; C 1.920 -1.551 4.459; C 3.233 -1.494 4.013; C 3.495 -1.092 2.713; C 2.458 -0.749 1.858; C 1.152 -0.811 2.318; O 0.084 -0.485 1.525; H -0.154 -1.250 3.946; H 1.704 -1.863 5.473; H 4.046 -1.761 4.675; H 4.515 -1.043 2.353; H 2.672 -0.435 0.843"}}, {"species": "SiF3", "name": "silicon trifluoride", "formula": "F3Si", "spin": "doublet", "⟨S²⟩_in_ωB97M-V": 0.751, "starts_relaxed": {"by the learned potential": 16, "by DFT, until clearly higher": 3}, "in_PBE0-D3(BJ)": {"bonds_to_the_centre": [{"ligand": "F", "count": 3, "distances_Å": {"Si–F": 1.581}, "bond_order": 0.73, "relaxed_force_constant_N_per_m": 555, "ligand's_intrinsic_charge_e": -0.54}], "angles_degrees": {"F–Si–F": [108]}, "centre's_charge_e": {"intrinsic": 1.63, "Bader": 2.55}, "centre's_intrinsic_spin_population": 0.83, "dipole_moment_D": 1.11, "highest_filled_level_eV": -7.92, "orbital_gap_eV": 4.48, "zero_point_energy_kJ_per_mol": 22.1, "entropy_at_298_K_J_per_mol_K": 283, "strongest_harmonic_infrared_bands_[cm⁻¹,km/mol]": [[282, 20], [399, 58], [826, 75], [954, 371]], "atoms_Å": "Si 0.000 0.000 0.000; F -1.015 0.765 0.940; F -0.079 0.652 -1.438; F 1.459 0.234 0.562"}}, {"species": "OPh", "name": "phenoxyl radical", "formula": "C6H5O", "smiles": "[O]c1ccccc1", "spin": "doublet", "⟨S²⟩_in_ωB97M-V": 0.799}], "run_times": ["search over shapes, conformers and spins, with the learned potential OrbMol-v2, 3 runs (4 to 16 atoms): 20 to 37 s each on 4 vCPUs (AMD EPYC).", "PBE0-D3(BJ) relaxations and vibrations, in the DFT code (16 atoms): 179 s on 8 vCPUs (AMD EPYC).", "single points in four functionals, with PBE0's charges and bond orders, in the DFT code (16 atoms): 89 s on 8 vCPUs (AMD EPYC).", "PBE0-D3(BJ) relaxations and vibrations, in the DFT code, 2 runs (4 to 12 atoms): 34 to 124 s each on 4 vCPUs (AMD EPYC).", "single points in four functionals, with PBE0's charges and bond orders, in the DFT code, 2 runs (4 to 12 atoms): 13 to 112 s each on 4 vCPUs (AMD EPYC).", "CCSD(T) in a triple-zeta basis, and MP2 in a quadruple-zeta one, in the DFT code, 2 runs (12 to 16 atoms): 214 to 454 s each on 16 vCPUs (AMD EPYC).", "CCSD(T) in a triple-zeta basis, and MP2 in a quadruple-zeta one, in the DFT code (4 atoms): 16 s on 4 vCPUs (AMD EPYC).", "PBE0-D3(BJ) single points of the two unrelaxed fragments, in the DFT code (12 atoms): 8 s on 4 vCPUs (AMD EPYC)."]}